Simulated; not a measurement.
{"formula": "C12H17N3O7", "space_group": "P-1", "property": "spin–orbit splittings at the band edges", "method": {"name": "r²SCAN with spin–orbit coupling", "program": "dft", "known_error": "In our tests on 11 semiconductors with no atom heavier than tellurium, r²SCAN's split-off energies were typically 5% under the measured ones (in Carrier and Wei, arXiv:cond-mat/0403409), while its gaps are usually too narrow, and its spin splittings have had only one test against measurement (Sakano et al., arXiv:1205.3005)."}, "notes": ["The bands, and so the gap, were made self-consistent with spin–orbit coupling, with no atom moved.", "The crystal has an inversion, which with time reversal keeps every level twofold, so no band's spins are split.", "Coordinates of k are in the reciprocal axes of the conventional cell.", "The remaining notes are on the crystal's structure and ground state.", "In a crystal of molecules, the gap in r²SCAN+rVV10 was typically 35 to 45% narrower than by G₀W₀ in our tests."], "structure": {"cell": {"a": 8.679, "b": 9.153, "c": 9.847, "alpha": 116.53, "beta": 102.61, "gamma": 91.26}, "sites": [["C", "2i", 0.017, 0.2691, 0.4828], ["C", "2i", 0.0502, 0.359, 0.6602], ["C", "2i", 0.1553, 0.9877, 0.7196], ["C", "2i", 0.2767, 0.1179, 0.7406], ["C", "2i", 0.3351, 0.5571, 0.3487], ["C", "2i", 0.3565, 0.2536, 0.898], ["C", "2i", 0.3641, 0.0778, 0.3374], ["C", "2i", 0.3984, 0.6969, 0.6394], ["C", "2i", 0.3987, 0.0696, 0.2039], ["C", "2i", 0.4293, 0.6856, 0.5017], ["C", "2i", 0.4499, 0.1993, 0.4861], ["C", "2i", 0.4814, 0.8185, 0.7853], ["H", "2i", -0.0022, 0.153, 0.1296], ["H", "2i", 0.0356, 0.6498, 0.5642], ["H", "2i", 0.0954, 0.1391, 0.008], ["H", "2i", 0.1294, 0.2446, 0.4491], ["H", "2i", 0.1064, 0.7107, 0.0136], ["H", "2i", 0.1301, 0.8917, 0.4877], ["H", "2i", 0.177, 0.5504, 0.8426], ["H", "2i", 0.174, 0.3683, 0.2485], ["H", "2i", 0.2175, 0.6181, 0.0892], ["H", "2i", 0.2723, -0.0102, 0.3285], ["H", "2i", 0.3073, 0.6081, 0.63], ["H", "2i", 0.315, 0.2446, 0.9905], ["H", "2i", 0.3342, 0.3733, 0.9038], ["H", "2i", 0.331, -0.0255, 0.0902], ["H", "2i", 0.4531, 0.8261, 0.8896], ["H", "2i", 0.4861, 0.2545, 0.923], ["H", "2i", 0.4836, 0.302, 0.7241], ["O", "2i", 0.0169, 0.6867, 0.2662], ["O", "2i", 0.0533, 0.218, 0.0935], ["O", "2i", 0.1203, 0.981, 0.8338], ["O", "2i", 0.1582, 0.4896, 0.7227], ["O", "2i", 0.2076, 0.6662, 0.0179], ["O", "2i", 0.2317, 0.4549, 0.3569], ["O", "2i", 0.3484, 0.5435, 0.2213], ["N", "2i", 0.0891, 0.8786, 0.5711], ["N", "2i", 0.3058, 0.1013, 0.6114], ["N", "2i", 0.4159, 0.2102, 0.6203]], "relaxed_in": "r²SCAN+rVV10", "starting_structure": "a measured one from the Crystallography Open Database"}, "values": {"r²SCAN_gap_without_the_coupling_eV": 2.5, "r²SCAN_gap_with_the_coupling_eV": 2.5, "valence_top_at": "zone-boundary point k = (0.5, −0.5, 0)", "conduction_bottom_at": "zone-boundary point k = (0, 0, 0.5)", "valence_spin_splitting_meV": 0, "valence_spin_splitting_coefficient_α_eV_Å": 0, "conduction_spin_splitting_meV": 0, "conduction_spin_splitting_coefficient_α_eV_Å": 0}, "ground_state": {"method": "r²SCAN+rVV10", "program": "dft", "energy_above_hull_meV_per_atom": 173, "magnetic_order": "none"}, "notes_on_the_results": {"notes": ["Without the coupling, neither edge is a threefold level that lies clear of the other bands, so no split-off energy is given.", "The remaining notes are on the crystal's structure and ground state.", "Its volume ends 6% smaller than in the measured structure from which it began. The calculation leaves out thermal and zero-point expansion."]}, "run_times": {"this_property": ["r²SCAN single point, 2 runs (78 atoms): 6 s (18 k-points) and 30 s (64 k-points) on 16 vCPUs (AMD EPYC).", "r²SCAN single point with band energies, 2 runs (78 atoms, 18 k-points): 32 s (bands at 76 k-points) and 36 s (bands at 36 k-points) on 16 vCPUs (Intel Xeon).", "r²SCAN+SOC single point with band energies (78 atoms, 18 k-points, with a search for the band edges over many further k-points): 42 s on 16 vCPUs (Intel Xeon).", "Together these used 39 vCPU-minutes."]}}